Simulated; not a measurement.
{"formula": "Sr2InRh3O8", "space_group": "R3m", "property": "spin–orbit splittings at the band edges", "method": {"name": "r²SCAN with spin–orbit coupling", "program": "dft", "known_error": "In our tests on 11 semiconductors with no atom heavier than tellurium, r²SCAN's split-off energies were typically 5% under the measured ones (in Carrier and Wei, arXiv:cond-mat/0403409), while its gaps are usually too narrow, and its spin splittings have had only one test against measurement (Sakano et al., arXiv:1205.3005)."}, "notes": ["The bands, and so the gap, were made self-consistent with spin–orbit coupling, with no atom moved.", "Coordinates of k are in the reciprocal axes of the conventional cell.", "The remaining notes are on the crystal's structure and ground state.", "The gap of an oxide of Zn, Cd, In or tetravalent Sn in r²SCAN is often half the real one."], "caution": "Some of these results are doubtful; see the notes after them.", "values": {"r²SCAN_gap_without_the_coupling_eV": 1.56, "r²SCAN_gap_with_the_coupling_eV": 1.56, "valence_top_at": "near k = (0, 0.54, 0.71)", "conduction_bottom_at": "zone-boundary point k = (0, 0.5, 1)", "valence_spin_splitting_meV": 11, "valence_spin_splitting_coefficient_α_eV_Å": 0.09, "conduction_spin_splitting_meV": 0, "conduction_spin_splitting_coefficient_α_eV_Å": "under 0.05"}, "structure": {"cell": {"a": 6.311, "c": 17.296}, "sites": [["Sr", "3a", 0, 0, 0], ["Sr", "3a", 0, 0, 0.3423], ["In", "3a", 0, 0, 0.5177], ["Rh", "9b", 0.1642, 0.8358, 0.8264], ["O", "3a", 0, 0, 0.2114], ["O", "3a", 0, 0, 0.7716], ["O", "9b", 0.1663, 0.8337, 0.1006], ["O", "9b", 0.1799, 0.8201, 0.559]], "relaxed_in": "r²SCAN", "starting_structure": "a calculated one from the Alexandria database"}, "ground_state": {"method": "r²SCAN", "program": "dft", "energy_above_hull_meV_per_atom": 92, "magnetic_order": "none"}, "notes_on_the_results": {"notes": ["r²SCAN's gap with the coupling, 1.56 eV, is well under HSE06's with spin–orbit coupling, 2.99, which can make the spin splittings many times too large.", "Without the coupling, neither edge is a threefold level that lies clear of the other bands, so no split-off energy is given.", "Spins at the valence edge: the band's two branches lie 11 meV apart. The edge lies 0.116 Å⁻¹ from the zone-boundary point k = (0, 0.5, 1), where time reversal makes them meet, and 3.1 meV higher than the band there. Near that point they part by 2αk, with a linear coefficient α of 0.09 eV Å roughly along [1 2 0], under 0.05 along [1 0 0], and next to nothing at right angles to both. The spins keep mostly to one axis, along [1 0 0]. Their component along it makes up 91% of their squared length, with each direction of k weighted by its splitting squared. The points that are equivalent to it, or nearly, have other axes, and over them all the share is 48%. Rashba's pattern makes up 27% of the spins' squared length, with the same weights.", "Spins at the conduction edge: the band's two branches lie within 1 meV of each other. Near the zone-boundary point k = (0, 0.5, 1) they have no splitting that is linear in k, or one with a coefficient under 0.05 eV Å. The fit gives about 0.033, which is too small to be resolved here."]}, "run_times": {"this_property": ["r²SCAN+SOC single point with band energies (14 atoms, 4×4×4 k-mesh, with a search for the band edges over many further k-points): 30 s on 16 vCPUs (AMD EPYC)."]}}